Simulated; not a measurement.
{"formula": "GaPSeS3", "space_group": "P1", "property": "point defect", "of": {"defect": "Se on Ga's site"}, "method": {"name": "DD-RSH-CAM supercell at one k-point, with the atoms held where r²SCAN left them after a search in PBEsol, and corrected for its size", "program": "VASP 6.6.1, with our DFT code for the band gap and the permittivities, and pydefect 0.10.1 for the correction"}, "notes": ["Charges from +3 to −1 were calculated, in a supercell of 48 atoms whose images lie 11.2 Å apart. There, at one mean-value k-point, away from Γ, VASP relaxed 20 defect structures with PBEsol, and then, with r²SCAN, the best at each charge that the defect held. A relaxation stops, often at its first step in the second functional, once it is predicted to gain under 4 meV more in the first or 8 meV in the second, and that gain is counted. One that runs out of steps may have up to 50 meV left. The size correction (after Kumagai and Oba) uses a static permittivity of 7.6 to 9.2 by axis.", "Only the nearest neighbours are listed, so longer bonds may be left out.", "The remaining notes are on the crystal's structure and ground state.", "The gap in r²SCAN is typically 20 to 30% too narrow, by our tests."], "caution": "Some of these results are doubtful; see the notes after them.", "values": {"host_band_gap_eV": 3.67, "stable_charges": [3, 2, 1, 0, -1], "transition_levels": [{"charges": "+3/+2", "above_valence_band_eV": 0.22, "below_conduction_band_eV": 3.45}, {"charges": "+2/+1", "above_valence_band_eV": 0.43, "below_conduction_band_eV": 3.24}, {"charges": "+1/0", "above_valence_band_eV": 1.21, "below_conduction_band_eV": 2.46}, {"charges": "0/-1", "above_valence_band_eV": 1.63, "below_conduction_band_eV": 2.04}]}, "structure": {"cell": {"a": 5.611, "b": 5.718, "c": 5.937, "alpha": 117.49, "beta": 118.06, "gamma": 90.1}, "sites": [["Ga", "1a", 0, 0, 0], ["P", "1a", 0.2567, 0.7616, 0.5057], ["Se", "1a", 0.8854, 0.4092, 0.2509], ["S", "1a", 0.1543, 0.0935, 0.7446], ["S", "1a", 0.3552, 0.8577, 0.2605], ["S", "1a", 0.5937, 0.6569, 0.7444]], "relaxed_in": "r²SCAN", "starting_structure": "a calculated one from the Open Quantum Materials Database"}, "ground_state": {"method": "r²SCAN", "program": "our DFT code", "energy_above_hull_meV_per_atom": 3, "magnetic_order": "none"}, "notes_on_the_results": {"notes": ["VASP then ran DD-RSH-CAM on six of the defect's structures and on the perfect cell, with the atoms held. Those are the states that were stable in r²SCAN or might become so, and the hybrid hasn't tested any other charge. The valence-band top is the perfect cell's highest level, moved by r²SCAN's step from its k-point to the true top, and the gap of 3.7 eV is DD-RSH-CAM's by our DFT code. DD-RSH-CAM's share of exact exchange falls from 100% at short range to 18% at long range, which is the inverse of the crystal's electronic permittivity, and is half way between at 0.4 Å.", "As the Fermi level rises through the gap, the defect's charge goes from +3 to +2, then +1, then 0, then −1. (+3/+2) lies 0.22 eV above the valence-band top and 3.45 eV below the conduction-band bottom. (+2/+1) lies 0.43 eV above the valence-band top and 3.24 eV below the conduction-band bottom. (+1/0) lies 1.21 eV above the valence-band top and 2.46 eV below the conduction-band bottom. (0/−1) lies 1.63 eV above the valence-band top and 2.04 eV below the conduction-band bottom.", "Counting from the valence-band top, the study from r²SCAN's energies, in HSE06's gap of 3.1 eV, has (+1/0) at 0.99 eV; (0/−1) at 1.51 eV. That puts (+1/0) 2.15 eV and (0/−1) 1.63 eV below HSE06's conduction-band bottom.", "At a charge of +3, it has 2 S at 2.27 Å and 1 Se at 2.43 Å, where Ga had 3 S at 2.31 Å and 1 Se at 2.41 Å (of which 1 S is now 3.22 Å away), and one S atom has moved 1.0 Å away from the defect's site, and one S and one Se have formed a bond of 2.28 Å. At a charge of +2, with one unpaired electron and 58% of the atoms' spin on one S, it has 1 S at 2.23 Å and 1 Se at 2.38 Å, where Ga had 3 S at 2.31 Å and 1 Se at 2.41 Å (of which 2 S are now 2.87 to 2.95 Å away), and one S atom has moved 0.8 Å away from the defect's site, and one S and one Se have formed a bond of 2.37 Å. At a charge of +1, it has 3 S at 2.40 to 2.64 Å and 1 Se at 2.44 Å, where Ga had 3 S at 2.31 Å and 1 Se at 2.41 Å, and lies 0.4 Å off the site. At a charge of 0, with one unpaired electron and 82% of the atoms' spin on one Se and one S, it has 3 S at 2.43 to 2.92 Å and 1 Se at 2.44 Å, where Ga had 3 S at 2.31 Å and 1 Se at 2.41 Å, and lies 0.5 Å off the site. At a charge of −1, it has 1 S at 2.21 Å and 1 Se at 2.43 Å, where Ga had 3 S at 2.31 Å and 1 Se at 2.41 Å (of which 2 S are now 2.74 to 3.41 Å away), and lies 0.9 Å off the site, and one S atom has moved 1.0 Å away from the defect's site.", "That near the valence-band top, and at so high a charge, (+3/+2) may not lie in the gap at all, given the error of the correction for the cell's size.", "The charge +2 is stable by only 0.10 eV, which is within this method's error, so it may not be stable at all."], "on_the_method": {"known_error": "This sort of defect wasn't checked systematically, but donors' levels deeper than 0.1 eV were 0.4 eV from measured ones on average, and anion vacancies' 0.2 eV."}}, "run_times": {"this_property": ["Our DFT code, r²SCAN DFPT permittivity and Born charges with their ground state (6 atoms, 120 k-points, further k-points of its own for the field's response): 13 s on 16 vCPUs (AMD EPYC).", "Our DFT code, RPA@r²SCAN dielectric matrix at one q-point with its ground state (6 atoms, 4 k-points, 1,285 empty bands, 150 eV screening cutoff): 20 s on 16 vCPUs (Intel Xeon).", "Our DFT code, DD-RSH-CAM single point (6 atoms, 4×4×4 k-mesh): 51 s on 16 vCPUs (Intel Xeon).", "Our DFT code, DD-RSH-CAM's screened stand-in single point with band energies (6 atoms, 4×4×4 k-mesh, bands at 2 k-points): 59 s on 16 vCPUs (Intel Xeon).", "Our DFT code, r²SCAN single point (6 atoms, 4×4×4 k-mesh): 14 s on 4 vCPUs (Intel Xeon).", "Our DFT code, HSE06 single point with band energies (6 atoms, 4×4×4 k-mesh, bands at 2 k-points): 35 s on 16 vCPUs (AMD EPYC).", "Our DFT code, r²SCAN single point with band energies (6 atoms, 5×5×5 k-mesh, bands at 4 k-points): 23 s on 4 vCPUs (Intel Xeon).", "Our DFT code, r²SCAN DFPT Γ-point phonons, permittivity and Born charges with their ground state (6 atoms, 120 k-points, further k-points of its own for the field's response): 30 s on 16 vCPUs (AMD EPYC).", "pydefect, finite-size charge corrections, 33 runs: 2 to 4 s each on 4 vCPUs (AMD EPYC), summing to 98 s.", "Its runs, timed or not, include those on the perfect crystal, and the semilocal search for the defect's structures."]}}